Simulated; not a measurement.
{"formula": "NdCuOTe", "space_group": "P4/nmm", "property": "lattice thermal conductivity", "of": {"temperature_K": 300}, "method": {"name": "harmonic phonons by finite displacements in r²SCAN", "program": "Our DFT code for the forces and phonopy 4.13 for the interpolation, with our own scripts for the force constants and sums", "known_error": "In our tests of r²SCAN, 11 of 136 crystals with a measured structure had an imaginary mode, and in 7 crystals whose lowest mode was at 20i to 73i cm⁻¹, VASP's lay within 9 cm⁻¹ of it."}, "notes": ["Our tests of these vibrations against measurement had no crystal with a partly filled 4f shell in the core.", "The values leave out spin–orbit coupling.", "The remaining notes are on the crystal's structure and ground state.", "Nd is calculated as trivalent, with its 4f electrons held in the core, so their moment and levels are left out. Its PAW file is pslibrary's, regenerated with an added f projector that was set by agreement with VASP.", "r²SCAN puts Cu's and Ag's filled d levels too high, so such a compound's gap is typically 0.6 to 1.1 eV too narrow, and can close.", "With spin–orbit coupling a gap in r²SCAN is usually too narrow, so it needn't be nearer the real one than the gap without.", "The ground state's values with spin–orbit coupling are our DFT code's without it, plus the changes that VASP finds in r²SCAN, since our DFT code can't add it with our PAW files that hold 4f electrons in the core."], "caution": "Some of these results are doubtful; see the notes after them.", "structure": {"origin_choice": 2, "cell": {"a": 4.111, "c": 9.396}, "sites": [["Nd", "2c", 0.25, 0.25, 0.3771], ["Cu", "2a", 0.75, 0.25, 0], ["O", "2b", 0.75, 0.25, 0.5], ["Te", "2c", 0.25, 0.25, 0.8223]], "relaxed_in": "r²SCAN", "starting_structure": "a calculated one from the Materials Project"}, "values": {"conductivity_W_per_m_K": null}, "ground_state": {"method": "r²SCAN", "program": "our DFT code", "energy_above_hull_meV_per_atom": 23, "magnetic_order_without_4f_moments": "none"}, "notes_on_the_results": {"notes": ["No conductivity was calculated, since the Boltzmann equation needs every phonon to be real.", "There are imaginary modes at 1 of the 7 wavevectors that were calculated. The lowest calculated mode is 17i cm⁻¹ at Z. It has 35% of its kinetic energy on Nd, 31% on Cu and 31% on Te, and moves the atoms mostly perpendicular to c. Cu moves furthest. So the crystal would probably distort at 0 K, unless zero-point motion prevents it. Heat can make such a structure stable, which harmonic phonons can't show.", "The remaining notes are on the crystal's structure and ground state.", "The ground state's band edges weren't searched for again with spin–orbit coupling, so its gap with that may be too wide."]}, "run_times": {"this_property": ["Our DFT code, r²SCAN single point, 9 runs (8 atoms, 144 k-points): 10 to 29 s each on 4 vCPUs (AMD EPYC), summing to 3.5 min.", "Our DFT code, r²SCAN single point, 22 runs: from 14 s (16 atoms, 72 k-points) to 52 s (32 atoms, 36 k-points) on 16 vCPUs (AMD EPYC), summing to 10 min.", "Our DFT code, r²SCAN DFPT permittivity and Born charges with their ground state (8 atoms, 100 k-points, 400-point k-mesh for the field's response in a reduced basis, 1,176-point k-mesh for the sum of the electric susceptibility): 2.5 min on 4 vCPUs (AMD EPYC).", "phonopy, phonon spectrum and thermal properties from given force constants (8 atoms): 2 s on 4 vCPUs (Intel Xeon).", "phonopy, phonon density of states from given force constants (8 atoms): 2 s on 4 vCPUs (Intel Xeon).", "Together these used 3.1 vCPU-hours."]}}